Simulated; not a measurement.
{"formula": "NaAgSnBr6", "space_group": "P312", "property": "Mössbauer parameters", "of": {"nucleus": "119Sn"}, "method": {"name": "r²SCAN+rVV10", "program": "dft", "known_error": "In our tests its isomer shifts missed 27 measured ones by 0.12 mm/s on average, and its splittings were typically a quarter off, and too large for tin(II)."}, "notes": ["The parameters are for atoms at rest. Velocities are for the γ ray of 23.87 keV.", "The isomer shift is against CaSnO₃ or SnO₂, from the density at the nucleus by a straight line that is fitted to the measured shifts of 27 sites. How well it ranks similar crystals hasn't been tested.", "The values leave out spin–orbit coupling.", "The remaining notes are on the crystal's structure and ground state.", "r²SCAN+rVV10 puts Cu's and Ag's filled d levels too high, so such a compound's gap is typically 1 to 2 eV too narrow, and can close."], "structure": {"cell": {"a": 6.965, "c": 6.384}, "sites": [["Na", "1a", 0, 0, 0], ["Ag", "1d", "1/3", "2/3", 0.5], ["Sn", "1f", "2/3", "1/3", 0.5], ["Br", "6l", 0.3632, 0.0216, 0.7389]], "relaxed_in": "r²SCAN+rVV10", "starting_structure": "a calculated one from the Alexandria database"}, "values": {"sites": {"Sn": {"isomer_shift_mm_per_s": 1.08, "quadrupole_splitting_mm_per_s": 0}}}, "ground_state": {"method": "r²SCAN+rVV10", "program": "dft", "energy_above_hull_meV_per_atom": 37, "magnetic_order": "none"}, "notes_on_the_results": {"notes": ["By Löwdin's projections, Sn's valence shell holds 1.18 s and 1.86 p electrons. These counts move charge from anions to cations, so they compare only between sites with like neighbours, and to about 0.03 electron. In a few test crystals an s electron was worth about +3.6 mm/s of shift, and a p electron −0.4."]}, "run_times": {"this_property": ["r²SCAN+rVV10 single point with electric field gradients (9 atoms, 150 k-points): 32 s on 4 vCPUs (Intel Xeon).", "r²SCAN+rVV10 single point (9 atoms, 150 k-points): 38 s on 4 vCPUs (Intel Xeon).", "Together these used 4.7 vCPU-minutes."]}}